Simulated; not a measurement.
{"series": "Loss of dmp from Al(dmp)Z2 as a radical, in the gas", "what_changes": "the ligand Z, which stays", "about": "These values are gathered from the members' own records, and the series may have further members that aren't given here. A pair of members is compared in the methods that have both. The methods disagree on it if two put it in opposite orders, each by more than any stated margin, and it's otherwise too close to tell if one is within that margin. Signs are counted likewise. A percentage is null where the mean size is within the margin. Agreement between methods doesn't show that they're right.", "quantities": [{"quantity": "the reaction's enthalpy at 298 K, in kJ/mol", "methods_and_checks": ["Single points, in Gaussian bases, on PBE0-D3(BJ) structures, with shared vibrational and spin–orbit terms. CCSD(T) is in a triple-zeta basis, with MP2's correction to quadruple zeta. A member may never have been made. The check that follows covers only the members that are marked as within it. On 36 measured main-group bond enthalpies (nearly all to H, halogens or alkyls, and none of them to Ga or In), ωB97M-V is off by a mean of 10 kJ/mol (3.1%), and passes the marks that were set beforehand."], "members": [{"member": "AlMe2(dmp) (Z = Me)", "ωB97M-V": 441.5, "PBE0-D3(BJ)": 411.9, "r²SCAN-D4": 401.2, "ωB97M(2)": 439.6, "CCSD(T)": 436.2}, {"member": "AlCl2(dmp) (Z = Cl)", "ωB97M-V": 476.2, "PBE0-D3(BJ)": 449.9, "r²SCAN-D4": 434.9, "ωB97M(2)": 474.3, "CCSD(T)": 470.8}, {"member": "Al(dmp)3 (Z = dmp, 3-dimethylaminopropyl)", "ωB97M-V": 356.5, "PBE0-D3(BJ)": 315.7, "r²SCAN-D4": 300.4, "ωB97M(2)": 342.4}], "agreement": {"margin": 4.0, "all methods": {"on_each_member's_sign": {"agree": 3, "disagree": 0}, "on_each_pair's_order": {"agree": 3, "disagree": 0}}, "PBE0-D3(BJ) against ωB97M-V": {"on_each_member's_sign": {"agree": 3, "disagree": 0}, "on_each_pair's_order": {"agree": 3, "disagree": 0}, "mean_difference": -32.2, "mean_absolute_difference_as_percent_of_the_mean_size": 7.6, "mean_absolute_difference_in_changes_between_members_as_percent_of_their_mean_size": 12.1}, "r²SCAN-D4 against ωB97M-V": {"on_each_member's_sign": {"agree": 3, "disagree": 0}, "on_each_pair's_order": {"agree": 3, "disagree": 0}, "mean_difference": -45.9, "mean_absolute_difference_as_percent_of_the_mean_size": 10.8, "mean_absolute_difference_in_changes_between_members_as_percent_of_their_mean_size": 13.2}, "ωB97M(2) against ωB97M-V": {"on_each_member's_sign": {"agree": 3, "disagree": 0}, "on_each_pair's_order": {"agree": 3, "disagree": 0}, "mean_difference": -5.97, "mean_absolute_difference_as_percent_of_the_mean_size": 1.4, "mean_absolute_difference_in_changes_between_members_as_percent_of_their_mean_size": 10.2}, "CCSD(T) against ωB97M-V": {"on_each_member's_sign": {"agree": 2, "disagree": 0}, "on_each_pair's_order": {"agree": 1, "disagree": 0}, "mean_difference": -5.35, "mean_absolute_difference_as_percent_of_the_mean_size": 1.2, "mean_absolute_difference_in_changes_between_members_as_percent_of_their_mean_size": 0.3}}}]}